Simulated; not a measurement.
{"formula": "Cr2Pd6Cu", "space_group": "Fmmm", "property": "a calculation that gave no result", "of": {"calculation": "a search for hops in a learned potential", "settings": {"ion": "Pd", "by": "vacancy"}}, "method": {"name": "a search for hops in a learned potential, for the crystal as relaxed in r²SCAN", "program": "UPET 0.3.1, and the DFT code"}, "notes": ["The remaining notes are on the crystal's structure and ground state.", "r²SCAN puts the magnetic metals Cr, Fe and Co too low in energy beside many of their compounds, so one that has been made can seem unstable, most of all where that element is among its competing phases.", "r²SCAN can give a metal moments that are too large, or that the real one lacks, and can choose the wrong order."], "structure": {"cell": {"a": 3.916, "b": 11.231, "c": 11.724}, "sites": [["Cr", "8i", 0, 0, 0.3356], ["Pd", "8h", 0, 0.3403, 0], ["Pd", "16m", 0, 0.1596, 0.1662], ["Cu", "4a", 0, 0, 0]], "relaxed_in": "r²SCAN", "starting_structure": "a calculated one from the Alexandria database"}, "ground_state": {"method": "r²SCAN", "program": "dft", "energy_above_hull_meV_per_atom": 10, "magnetic_order": "antiferromagnetic"}, "notes_on_the_results": {"notes": ["No barrier is given for Pd by vacancies in all three directions, since the lowest path that was found between Pd's own sites needs a hop of 3.58 Å, while Cr's lie 2.63 Å from them, so that a cycle of jumps through those, which isn't tried, may be lower. So DFT had no sound path to calculate. The search ran in the learned potential PET-OMat, in a supercell of 72 atoms that repeats every 11.2 Å, with the crystal's lattice held. The vacancy and its saddles were then relaxed again in a cell of 288 atoms (16.2 Å), whose energies are given. The vacancy is lowest at Pd1. It is 0.04 eV higher at Pd2. Energies are counted from the vacancy's lowest form. The vacancy's lowest hops are one from Pd2 to Pd2, of 2.77 Å in the ac plane, with its saddle at 0.93 eV; one from Pd1 to Pd2, of 2.76 Å in the ac plane, at 1.05 eV; one from Pd1 to Pd1, of 2.82 Å in the ab plane, at 1.15 eV; one from Pd1 to Pd2, of 2.81 Å along ⟨011⟩, at 1.31 eV; one from Pd2 to Pd2, of 2.83 Å along ⟨011⟩, at 1.41 eV. Of 14 candidate hops, 8 were followed to a saddle. As the potential relaxes them, without DFT, the hops that it followed to a saddle cross the crystal in all three directions at 2.64 eV, which fails a check and may be far off. That figure doesn't count as a value. Every barrier, place, length and energy here, but the perfect crystal's, comes from structures that the learned potential relaxed and DFT didn't. In the supercell the potential has 0.93 eV for the saddle that limits its own easiest path, and on the same structures, with no atom moved, a second potential, MACE-MPA-0, has 0.96 eV."]}, "run_times": {"this_calculation": ["The learned potential PET-OMat, relaxations and nudged elastic bands for a vacancy's hops (71 atoms, at least 8 paths, minima and saddles relaxed again with 287 atoms): 2.1 min on 16 vCPUs (AMD EPYC)."]}}